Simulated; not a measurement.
{"formula": "AgCdInSe3", "space_group": "Cm", "property": "effective masses", "method": {"name": "r²SCAN+rVV10 without spin–orbit coupling or phonons, as the bare bands' conductivity masses, averaged over each edge's carriers at 300 K", "program": "The DFT code and BoltzTraP2 26.3.1"}, "notes": ["A carrier's mass is the harmonic mean over directions.", "The distance to the next band is the least at one k-point, among the states within 0.1 eV of the edge.", "Spin–orbit coupling on its heavy atoms can change the masses markedly.", "Coordinates of k are in the reciprocal axes of the conventional cell.", "The remaining notes are on the crystal's structure and ground state.", "r²SCAN+rVV10 puts Cu's and Ag's filled d levels too high, so such a compound's gap is typically 0.6 to 1.1 eV too narrow, and can close."], "caution": "Some of these results are doubtful; see the notes after them.", "structure": {"cell": {"a": 14.226, "b": 4.26, "c": 6.13, "beta": 115.66}, "sites": [["Ag", "2a", 0, 0, 0], ["Cd", "2a", 0.3338, 0, 0.3316], ["In", "2a", 0.662, 0, 0.6448], ["Se", "2a", 0.1647, 0, 0.9035], ["Se", "2a", 0.498, 0, 0.2452], ["Se", "2a", 0.8305, 0, 0.5821]], "relaxed_in": "r²SCAN+rVV10", "starting_structure": "a calculated one, made by putting other elements into a structure from the Materials Project or the Crystallography Open Database and relaxing it with the learned potential PET-OMat"}, "values": {"electron_mass_mₑ": 0.071, "electron_masses_by_direction_mₑ": {"along b": 0.055, "at 19° from c": 0.082, "at 19° from the normal to the bc plane": 0.085}, "electron_density_of_states_mass_mₑ": 0.064, "effective_density_of_conduction_states_at_300_K_per_cm3": 4.1e+17, "conduction_bottom_at": "Γ", "distance_to_the_next_conduction_band_eV": 2.45, "hole_mass_mₑ": 0.58, "hole_masses_by_direction_mₑ": {"along b": 0.22, "along c": 1.4, "normal to the bc plane": 30}, "hole_density_of_states_mass_mₑ": 2.3, "effective_density_of_valence_states_at_300_K_per_cm3": 9e+19, "valence_top_at": "zone-boundary point k = (1, 0, 0)", "distance_to_the_next_valence_band_eV": 0.32}, "ground_state": {"method": "r²SCAN+rVV10", "program": "dft", "energy_above_hull_meV_per_atom": 14, "magnetic_order": "none"}, "notes_on_the_results": {"notes": ["The valence band comes within 0.02 eV of its top at Γ too.", "The gap of these bands, 0.18 eV, is well under HSE06's with spin–orbit coupling, 0.71, so a light band's mass is probably too light."], "on_the_method": {"known_error": "These bands' gap is far from HSE06's, which our tests don't cover, and a light band's mass can then be off by a factor of two or more."}}, "run_times": {"this_property": ["r²SCAN+rVV10 single point with band energies, 2 runs (6 atoms, 135 k-points): 37 s (bands at 1 k-point) and 53 s (bands at 94 k-points) on 4 vCPUs (Intel Xeon).", "r²SCAN+rVV10 single point with band energies, 4 runs (6 atoms, 135 k-points): from 21 s (bands at 320 k-points) to 33 s (bands at 226 k-points) on 16 vCPUs, summing to 1.9 min.", "BoltzTraP2, band interpolation and Boltzmann transport (6 atoms, 4 bands, 539 irreducible k-points): 4 s on 4 vCPUs (AMD EPYC).", "Together these used 37 vCPU-minutes."]}}